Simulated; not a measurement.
{"formula": "CaCo6P4", "space_group": "P-6m2", "property": "Bader charges", "method": {"name": "r²SCAN, with Bader's analysis of the density", "program": "our DFT code", "known_error": "In our tests on over 100 crystals, our DFT code's and VASP's mean charges of an element differed by 0.01 e in the median, and by about 0.3 e at most, in perchlorates, where our DFT code's match a calculation with all the electrons."}, "notes": ["Sites are numbered by element in the order of the structure's list, and are given only where an element's atoms differ by 0.05 e or more.", "A Bader charge is not an oxidation state: in a salt it's usually smaller, and in an alloy it also counts how the atoms share the space.", "Our own script averages the atoms' charges, and gives any maximum of the density on a bond between two like atoms of a non-metal or metalloid to those atoms.", "Electrons between the atoms, as in an electride, count as an atom's unless the density has a maximum there.", "The remaining notes are on the crystal's structure and ground state.", "r²SCAN puts the magnetic metals Cr, Fe and Co too low in energy beside many of their compounds, so one that has been made can seem unstable, most of all where that element is among its competing phases.", "r²SCAN can give a metal moments that are too large, or that the real one lacks, and can choose the wrong order."], "caution": "The crystal's structure or ground state is in some doubt; see the notes after the results.", "structure": {"cell": {"a": 6.513, "c": 3.479}, "sites": [["Ca", "1a", 0, 0, 0], ["Co", "3j", 0.5347, 0.4653, 0], ["Co", "3k", 0.2042, 0.7958, 0.5], ["P", "1c", "1/3", "2/3", 0], ["P", "3k", 0.8112, 0.1888, 0.5]], "relaxed_in": "r²SCAN", "starting_structure": "a calculated one from the Open Quantum Materials Database"}, "values": {"mean_charges_e": {"Ca": 1.31, "Co": 0.17, "P": -0.59}, "charges_of_unlike_sites_e": {"Co1": 0.24, "Co2": 0.11, "P1": -0.55, "P2": -0.6}, "mean_basin_volumes_Å3": {"Ca": 10.8, "Co": 10.2, "P": 13.9}}, "ground_state": {"method": "r²SCAN", "program": "our DFT code", "energy_above_hull_meV_per_atom": 35, "magnetic_order": "antiferromagnetic", "kind_of_order_is_decided_in_this_method": false}, "notes_on_the_results": {"notes": ["The remaining notes are on the crystal's structure and ground state.", "The magnetic order is undecided, since the lowest states are too close to rank with confidence."]}, "run_times": {"this_property": ["Our DFT code, r²SCAN single point with Bader charges (22 atoms, 448 k-points, spin-polarised): 2.3 min on 16 vCPUs (AMD EPYC)."]}}